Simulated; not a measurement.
{"formula": "Co(SCN)2", "space_group": "C2/m", "property": "electronic permittivity and Born charges", "method": {"name": "HSE06 perturbation theory, with the ions held, on the structure from r²SCAN+rVV10, in its magnetic order", "program": "dft", "known_error": "In our tests of HSE06 on 15 magnetic insulators, beside four in which it gave no value or didn't finish, the electronic permittivity was typically 6% from the measured one, and no crystal's mean error was much over 10%, except in two compounds of Eu, whose values were 20 and 51% too high, but no tested crystal was made of layers or chains."}, "notes": ["The indices and the reflectance, at normal incidence, hold well below the gap and above the vibrations, and the polarisability is by Clausius and Mossotti's relation. A single permittivity is a mean over directions, and the single index and the reflectance follow from the mean electronic permittivity. The principal indices are listed lowest first, and the birefringence is their spread.", "Tensors have x along a and y in the plane of a and b, and a Born tensor is that of the atom at its site's listed position, with a row for each direction of the field.", "The structure's stability wasn't tested in HSE06.", "The remaining notes are on the crystal's structure and ground state.", "Without a U, the gap in r²SCAN+rVV10 of a compound with moments on an open d shell can be several times too narrow.", "r²SCAN+rVV10 can choose the wrong magnetic order, or give one to a crystal that really has none."], "caution": "Some of these results are doubtful; see the notes after them.", "values": {"electronic_permittivity": 4.72, "refractive_index": 2.17, "principal_refractive_indices": [1.812, 2.05, 2.583], "birefringence": 0.771, "reflectance_below_the_gap": 0.137, "electronic_polarisability_Å3_per_formula_unit": 13.8, "electronic_permittivity_tensor": [[6.67, 0, 0.08], [0, 4.2, 0], [0.08, 0, 3.28]], "born_charges_e": [{"site": "Co", "mean": 1.03, "tensor": [[0.87, 0, 1.59], [0, 1.61, 0], [0.4, 0, 0.62]]}, {"site": "C", "mean": 0.94, "tensor": [[2.77, 0, -0.41], [0, 0.03, 0], [0.07, 0, 0.04]]}, {"site": "N", "mean": -0.74, "tensor": [[-1.86, 0, 0.01], [0, -0.22, 0], [-0.05, 0, -0.15]]}, {"site": "S", "mean": -0.71, "tensor": [[-1.34, 0, -0.39], [0, -0.61, 0], [-0.22, 0, -0.2]]}]}, "structure": {"cell": {"a": 10.202, "b": 3.589, "c": 5.943, "beta": 105.62}, "sites": [["Co", "2a", 0, 0, 0], ["C", "4i", 0.2344, 0, 0.79], ["N", "4i", 0.1316, 0, 0.8404], ["S", "4i", 0.3847, 0, 0.7383]], "relaxed_in": "r²SCAN+rVV10", "starting_structure": "a measured one from the Crystallography Open Database"}, "ground_state": {"method": "r²SCAN+rVV10", "program": "dft", "energy_above_hull_meV_per_atom": 360, "magnetic_order": "antiferromagnetic", "kind_of_order_is_decided_in_this_method": false}, "notes_on_the_results": {"notes": ["Light that passes straight through the layers has indices of 2.050 and 2.583, which differ by 0.532.", "Where the gap without exact exchange is narrow or closed, as it is here, HSE06's electronic permittivity can be far off.", "The remaining notes are on the crystal's structure and ground state.", "Its volume ends 10% smaller than in the measured structure from which it began. The calculation leaves out thermal and zero-point expansion.", "An atom of Co has a shortest bond of 1.84 Å, against 2.03 in the starting structure. So it may have ended in a lower spin state than the real crystal's, and then the structure, moments and gap aren't the real one's.", "The magnetic order is undecided, since the lowest states are too close to rank with confidence."]}, "run_times": {"this_property": ["HSE06 single point (14 atoms, 48 k-points, spin-polarised): 35 s on 16 vCPUs (AMD EPYC).", "HSE06 DFPT permittivity and Born charges with their ground state, 2 runs (14 atoms, spin-polarised): 30 min (48 k-points) and 60 min (144 k-points) on 32 vCPUs (AMD EPYC).", "PBEsol+U single point, 4 runs (14 atoms, spin-polarised): from 6 s (36 k-points, light settings) to 9 s (54 k-points) on 4 vCPUs (AMD EPYC), summing to 30 s.", "PBEsol+U single point (14 atoms, 225 k-points, spin-polarised): 9 s on 16 vCPUs (AMD EPYC).", "PBEsol+U search for the lowest filling of the orbitals, 2 runs (14 atoms, 15 k-points, spin-polarised, light settings): 3 to 11 s each on 4 vCPUs (AMD EPYC).", "PBEsol+U single point with band energies, 2 runs (14 atoms, 225 k-points, spin-polarised): 12 s (bands at 20 k-points) and 19 s (bands at 179 k-points) on 16 vCPUs (AMD EPYC).", "Together these used 48 vCPU-hours."]}}